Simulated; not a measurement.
{"formula": "TbCoC2", "space_group": "Amm2", "property": "surface energy and work function", "of": {"face": "(1 1 1)", "terminations": ["C, with C at 0.78 Å and Tb at 0.88 Å beneath it as cut", "Co, with Tb at 0.29 Å beneath it as cut"]}, "method": {"name": "r²SCAN on a slab", "program": "our DFT code", "known_error": "In our r²SCAN tests, work functions were 0.2 eV too low on average and up to 0.7 (37 faces of 16 crystals), and five elements' mean surface energies within 21% of measurement; compounds' are untested."}, "notes": ["The slab has no spin, so any moment that Co would take up at the face is left out.", "The surface stress is rough: in our test on one face of a metal, it went from 0.8 to 1.9 N/m with the mesh and the thickness.", "The cut breaks 21.1 Tb–C (2.64 to 2.66 Å), 15.9 Tb–Co (2.92 to 2.95 Å) and 5.3 Co–C (1.93 Å) bonds per nm², for the two new faces together.", "The slab's two sides differ, so its energy and stress are their means, and any pair of numbers is in the order of the terminations.", "The slab is bare and stoichiometric. A learned potential (PET-OMat) chose its cut and starting positions, from which r²SCAN relaxed it, with its middle held. A reconstruction may have been missed, and no other thickness was tried.", "The remaining notes are on the crystal's structure and ground state.", "The crystal lies 9 meV per atom above another structure of this formula, one built by analogy with a form of SmCoC₂, in space group Cc.", "A real form can lie above another if it is made at high pressure or temperature. DFT can also misrank two forms, as r²SCAN puts rutile above anatase, and hcp Co above bcc.", "Tb is calculated as trivalent, with its 4f electrons held in the core, so their moment and levels are left out. Its PAW file is pslibrary's, regenerated with an added f projector that was set by agreement with VASP.", "r²SCAN puts the magnetic metals Cr, Fe and Co too low in energy beside many of their compounds, so one that has been made can seem unstable, most of all where that element is among its competing phases."], "caution": "Some of these results are doubtful; see the notes after them.", "structure": {"cell": {"a": 3.596, "b": 4.472, "c": 5.969}, "sites": [["Tb", "2a", 0, 0, 0], ["Co", "2b", 0.5, 0, 0.3851], ["C", "4e", 0.5, 0.1538, 0.693]], "relaxed_in": "r²SCAN", "starting_structure": "a calculated one from the Materials Project", "slab": {"atoms": 24, "thickness_A": 15.2, "surface_cell": {"a": 3.73, "b": 5.18, "gamma": 78.3}}}, "values": {"mean_surface_energy_J_per_m2": 1.66, "work_function_eV": [3.78, 3.21], "mean_tensile_surface_stress_averaged_over_directions_N_per_m": 0.1, "outer_atoms_move_out_from_slab_middle_A": [{"C": -0.34}, {"Co": -0.19}]}, "ground_state": {"method": "r²SCAN", "program": "our DFT code", "energy_above_hull_meV_per_atom": 9, "magnetic_order_without_4f_moments": "none"}, "notes_on_the_results": {"notes": ["Those differ slightly, which adds to the error of any difference between the runs, and can by itself fail a check."]}, "run_times": {"this_property": ["The learned potential PET-OMat, first guess at the structure, which DFT may not use (4 atoms): 15 s on 4 vCPUs (Intel Xeon).", "The learned potential PET-OMat, screening and relaxations of candidate slabs, 3 runs (at most 112 atoms): from 45 s (1 face) to 3.0 min (12 faces) on 16 vCPUs, summing to 4.6 min.", "Our DFT code, r²SCAN relaxation in a fixed cell, 4 runs (cell with vacuum): from 30 s (16 atoms, 110 k-points, 6 steps) to 64 s (32 atoms, 60 k-points, 7 steps) on 16 vCPUs (AMD EPYC), summing to 2.9 min.", "Our DFT code, r²SCAN single point (32 atoms, 130 k-points, cell with vacuum): 4.7 min on 16 vCPUs (Intel Xeon).", "Our DFT code, r²SCAN single point, 5 runs: from 15 s (8 atoms, 2,470 k-points) to 72 s (32 atoms, 120 k-points, cell with vacuum) on 16 vCPUs (AMD EPYC), summing to 2.9 min.", "Our DFT code, r²SCAN single point, 2 runs (4 atoms): 43 s (4,560 k-points) and 79 s (4,290 k-points) on 4 vCPUs (AMD EPYC).", "Together these used 4.2 vCPU-hours.", "These runs were for 4 cuts of its faces together."]}}